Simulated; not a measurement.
{"formula": "Rb2Ag2ThTe4", "space_group": "C2/m", "property": "orbital make-up of the electronic states", "method": {"name": "r²SCAN+rVV10, with Löwdin's projections of the states", "program": "our DFT code", "known_error": "In our tests on 61 crystals, our DFT code and VASP agreed within 0.05 eV on a centre and 1 point on a share nine times in ten, but another choice of orbitals often changes a share by 10 to 60% of itself, and typically moves a centre by 0.1 eV, or by 0.3 for an early metal's d and 0.7 for a metal's p."}, "notes": ["Our DFT code projects the states on free atoms' orbitals, made orthogonal by Löwdin's method, and our own script averages over energy, so counts and shares are approximate.", "A shell's centre is the mean energy of the middle 80% of its filled states, over all its element's atoms, and its marks are the means around their 10% and 90% points. Its count includes its share of the bonds, so a formally empty shell has one too.", "Energies are from the valence-band top, and states are counted down to −12 eV, or −17 for Rb 4p, Th 6d, Te 5s and Te 5p. A shell may have gaps between its marks, so its centre is a mean and needn't be a level. Weight in a distant band can pull a mark far out, and the centre too.", "The shares of the highest filled and the lowest empty state are means over any states that are degenerate with them. Those within 0.3 eV can differ, since a flatter band nearby can outweigh that state.", "In reality the 5f states of Th are much changed by spin–orbit coupling and by correlation, which are left out, so their figures are only a rough guide.", "The rest of the states lies in shells that aren't named, such as most elements' outer s, or in no orbital, as between the atoms. Most metals' empty p shells aren't projected on, so their neighbours' counts and shares take in part of that weight.", "The d shell of Th is wide enough to take in part of the neighbours' states, so its weight in the filled states can be too high.", "The f shell of Th is empty in the free atom, so its count is mixed in from other states, and its weight in the filled states depends much on the projection.", "r²SCAN puts the empty f levels of Th too low, so their share of the lowest empty states can be too high.", "These states are calculated without spin–orbit coupling, which would split Rb 4p, Te 5p, Th 5f and Th 6d.", "The remaining notes are on the crystal's structure and ground state.", "r²SCAN+rVV10 puts Cu's and Ag's filled d levels too high, so such a compound's gap is typically 0.6 to 1.1 eV too narrow, and can close."], "values": {"filled_shells": {"Rb 4p": {"electrons_per_atom": 6.0, "centre_eV": -11.61, "lower_mark_eV": -11.8, "upper_mark_eV": -11.1}, "Ag 4d": {"electrons_per_atom": 9.9, "centre_eV": -4.11, "lower_mark_eV": -4.7, "upper_mark_eV": -2.5}, "Th 6d": {"electrons_per_atom": 2.4, "centre_eV": null, "lower_mark_eV": null, "upper_mark_eV": -1.4}, "Th 5f": {"electrons_per_atom": 0.6, "centre_eV": -1.41, "lower_mark_eV": -4.0, "upper_mark_eV": -0.6}, "Te 5s": {"electrons_per_atom": 1.8, "centre_eV": -10.73, "lower_mark_eV": -11.5, "upper_mark_eV": -9.0}, "Te 5p": {"electrons_per_atom": 4.8, "centre_eV": -2.23, "lower_mark_eV": -4.2, "upper_mark_eV": -0.8}}, "shares_within_0.3_eV_of_the_valence_band_top_percent": {"Te 5p": 73, "Ag 4d": 16, "Th 5f": 5, "Th 6d": 4, "the rest": 2}, "shares_within_0.3_eV_of_the_conduction_band_bottom_percent": {"Th 6d": 72, "Te 5p": 9, "Th 5f": 6, "Ag 4d": 1, "Te 5s": 1, "the rest": 12}, "shares_of_the_highest_filled_state_percent": {"Te 5p": 76, "Ag 4d": 15, "Th 5f": 7, "the rest": 1}, "shares_of_the_lowest_empty_state_percent": {"Th 6d": 80, "Te 5p": 7, "the rest": 13}}, "structure": {"cell": {"a": 16.466, "b": 4.545, "c": 8.642, "beta": 109.68}, "sites": [["Rb", "4i", 0.135, 0, 0.5706], ["Ag", "4i", 0.3157, 0, 0.0103], ["Th", "2a", 0, 0, 0], ["Te", "4i", 0.1981, 0, 0.1963], ["Te", "4i", 0.4853, 0, 0.2427]], "relaxed_in": "r²SCAN+rVV10", "starting_structure": "a calculated one from the Alexandria database"}, "ground_state": {"method": "r²SCAN+rVV10", "program": "our DFT code", "energy_above_hull_meV_per_atom": 0, "magnetic_order": "none"}, "notes_on_the_results": {"notes": ["Part of Th 6d lies far down, among the s bands, which pull its lower mark down to −9.6 eV, and can pull its centre too, which comes out at −3.26 eV, so neither is given as a value.", "The highest energy at which Rb 4p holds most of the states is −11.46 eV, and the next band begins 0.05 eV above that."]}, "run_times": {"this_property": ["Our DFT code, r²SCAN+rVV10 single point with density of states (9 atoms, 196 k-points, 1,183-point k-mesh for the density of states): 36 s on 16 vCPUs (AMD EPYC)."]}}